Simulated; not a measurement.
{"formula": "Na3IrF6", "space_group": "P2_1/c", "property": "electric field gradients and quadrupole couplings", "method": {"name": "r²SCAN", "program": "dft", "known_error": "These runs use's own PAW data, which differ from the ground state's."}, "notes": ["The gradients are for atoms at rest. Vzz is the tensor's principal value of largest size. A coupling is the size of eQVzz/h, for the isotope's tabulated quadrupole moment Q (Stone, IAEA, INDC(NDS)-0833, 2021). A site's number counts its element's sites in the structure's order.", "Spin–orbit coupling is left out, which can move the gradients at and beside Ir. In our tests it moved some heavy elements' by next to nothing, and Bi's in Bi₂Se₃ by over half.", "The remaining notes are on the crystal's structure and ground state.", "In our tests on compounds of Rh, Ir, Pd, Pt or Au with oxygen or a halogen, the gap in r²SCAN was typically 30 to 50% narrower than HSE06's, which may itself be too wide.", "With spin–orbit coupling a gap in r²SCAN is usually too narrow, so it needn't be nearer the real one than the gap without."], "values": {"sites": {"Na1": {"Vzz_1e21_V_per_m2": -0.52, "asymmetry": 0.58, "isotope": "23Na", "quadrupole_coupling_size_MHz": 1.31, "highest_NQR_line_MHz": 0.69}, "Na2": {"Vzz_1e21_V_per_m2": -0.84, "asymmetry": 0.77, "isotope": "23Na", "quadrupole_coupling_size_MHz": 2.12, "highest_NQR_line_MHz": 1.16}, "Ir": {"Vzz_1e21_V_per_m2": -1.87, "asymmetry": 0.72, "Vzz_axis": "at 44° to its shortest bond (to F)", "isotope": "191Ir", "quadrupole_coupling_size_MHz": 36.9, "highest_NQR_line_MHz": 20.0}, "F1": {"Vzz_1e21_V_per_m2": 14.3, "asymmetry": 0.06}, "F2": {"Vzz_1e21_V_per_m2": 14.6, "asymmetry": 0.07}, "F3": {"Vzz_1e21_V_per_m2": 14.4, "asymmetry": 0.09}}}, "structure": {"cell": {"a": 5.51, "b": 5.787, "c": 9.607, "beta": 124.2}, "sites": [["Na", "2a", 0, 0, 0], ["Na", "4e", 0.2221, 0.0655, 0.7434], ["Ir", "2d", 0.5, 0, 0.5], ["F", "4e", 0.1428, 0.1814, 0.4413], ["F", "4e", 0.249, 0.7126, 0.4235], ["F", "4e", 0.3971, 0.0652, 0.2663]], "relaxed_in": "r²SCAN", "starting_structure": "a guess, made by putting other elements into another crystal's structure, and relaxing or resizing it with learned potentials"}, "ground_state": {"method": "r²SCAN", "program": "dft", "energy_above_hull_meV_per_atom": 4, "magnetic_order": "none"}, "notes_on_the_results": {"notes": ["By Löwdin's projections in the DFT code, Ir's d orbitals hold 7.17 electrons, and dxy + dx²−y² − (dxz + dyz)/2 − dz² is −0.06, with z along the axis of Vzz. These counts move charge from anions to cations, so they compare only between sites with like neighbours, and to about 0.03 electron. A positive imbalance makes Vzz more positive, but uneven p orbitals, which aren't counted, often outweigh it.", "The gradient at Ir is less sure than the known error says."]}, "run_times": {"this_property": ["r²SCAN single point with electric field gradients (20 atoms, 150 k-points): 21 s on 4 vCPUs (Intel Xeon).", "r²SCAN single point (20 atoms, 150 k-points): 18 s on 16 vCPUs (Intel Xeon).", "Together these used 6.2 vCPU-minutes."]}}